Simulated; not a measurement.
{"formula": "Mn2Fe4Ge2C", "space_group": "Fmmm", "property": "Bader charges", "method": {"name": "r²SCAN, with Bader's analysis of the density", "program": "our DFT code", "known_error": "In our tests on over 100 crystals, our DFT code's and VASP's mean charges of an element differed by 0.01 e in the median, and by about 0.3 e at most, in perchlorates, where our DFT code's match a calculation with all the electrons."}, "notes": ["A Bader charge is not an oxidation state: in a salt it's usually smaller, and in an alloy it also counts how the atoms share the space.", "Our own script averages the atoms' charges, and gives any maximum of the density on a bond between two like atoms of a non-metal or metalloid to those atoms.", "Electrons between the atoms, as in an electride, count as an atom's unless the density has a maximum there.", "The remaining notes are on the crystal's structure and ground state.", "r²SCAN puts the magnetic metals Cr, Fe and Co too low in energy beside many of their compounds, so one that has been made can seem unstable, most of all where that element is among its competing phases.", "r²SCAN can give a metal moments that are too large, or that the real one lacks, and can choose the wrong order."], "caution": "The crystal's structure or ground state is in some doubt; see the notes after the results.", "structure": {"cell": {"a": 6.829, "b": 7.786, "c": 8.187}, "sites": [["Mn", "8i", 0, 0, 0.2389], ["Fe", "8g", 0.2897, 0, 0], ["Fe", "8h", 0, 0.2473, 0], ["Ge", "8f", 0.25, 0.25, 0.25], ["C", "4a", 0, 0, 0]], "relaxed_in": "r²SCAN", "starting_structure": "a calculated one from the Alexandria database"}, "values": {"mean_charges_e": {"Mn": 0.62, "Fe": 0.31, "Ge": -0.52, "C": -1.44}, "mean_basin_volumes_Å3": {"Mn": 10.6, "Fe": 11.2, "Ge": 16.8, "C": 9.2}}, "ground_state": {"method": "r²SCAN", "program": "our DFT code", "energy_above_hull_meV_per_atom": 135, "magnetic_order": "antiferromagnetic"}, "notes_on_the_results": {"notes": ["The remaining notes are on the crystal's structure and ground state.", "The crystal's relaxation began in space group I4/mmm with 9 atoms in the primitive cell, and didn't keep that symmetry.", "Against the structure on which the magnetic orders were first compared, the lowest one's relaxation strains the crystal by up to 7.2% and shifts atoms by up to 0.18 Å."]}, "run_times": {"this_property": ["Our DFT code, r²SCAN single point with Bader charges (18 atoms, 432 k-points, spin-polarised): 80 s on 16 vCPUs (AMD EPYC)."]}}